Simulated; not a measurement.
{"formula": "Nb5W4Mo", "space_group": "P4/mmm", "property": "plasma frequency and Fermi velocity", "method": {"name": "r²SCAN", "program": "The DFT code and BoltzTraP2 26.3.1", "known_error": "In our tests on 28 metals, its plasma frequencies missed the measured ones by 13% in the median and were mostly too high, most of all in the magnets Fe and FeSn, at 1.7 and 2.6 times the measured."}, "notes": ["BoltzTraP2 interpolated the bands from 1965 irreducible k-points. The sums over the Fermi surface are at 300 K, without spin–orbit coupling. The plasma frequency is Drude's, unscreened. All electrons are taken to have one mean free path λ, which isn't calculated. Correlations that make electrons heavier are left out."], "structure": {"cell": {"a": 3.224, "c": 16.143}, "sites": [["Nb", "1a", 0, 0, 0], ["Nb", "2g", 0, 0, 0.2003], ["Nb", "2g", 0, 0, 0.4007], ["W", "2h", 0.5, 0.5, 0.1], ["W", "2h", 0.5, 0.5, 0.3002], ["Mo", "1d", 0.5, 0.5, 0.5]], "relaxed_in": "r²SCAN", "starting_structure": "a calculated one from the Alexandria database"}, "values": {"plasma_frequency_eV": 7.69, "rms_fermi_velocity_1e5_m_per_s": 8.44, "resistivity_times_mean_free_path_1e-16_ohm_m2": 7.41, "lowest_plasma_frequency_eV": 7.04, "highest_plasma_frequency_eV": 8.0, "resistivity_times_mean_free_path_along_best_axis_1e-16_ohm_m2": 6.84, "resistivity_times_mean_free_path_along_worst_axis_1e-16_ohm_m2": 8.9}, "ground_state": {"method": "r²SCAN", "program": "dft", "energy_above_hull_meV_per_atom": 23, "magnetic_order": "none"}, "notes_on_the_results": {"notes": ["The plasma frequency is 8.00 eV in the ab plane and 7.04 along c, with a root mean square of 7.69. On their own k-mesh, these sums have 0.53 states per eV and atom at the Fermi level.", "The resistivity times λ is 6.84 × 10⁻¹⁶ Ω m² in the ab plane and 8.90 along c, with a harmonic mean of 7.41."]}, "run_times": {"this_property": ["r²SCAN single point with band energies (10 atoms, 288 k-points, bands at 56 k-points): 15 s on 4 vCPUs (AMD EPYC).", "r²SCAN single point with band energies, 9 runs (10 atoms, 288 k-points): from 10 s (bands at 132 k-points) to 27 s (bands at 982 k-points) on 16 vCPUs (AMD EPYC), summing to 2.8 min.", "BoltzTraP2, band interpolation and Boltzmann transport, 5 runs (10 atoms, 15 bands): from 10 s (56 irreducible k-points) to 40 s (1,965 irreducible k-points) on 4 vCPUs (Intel Xeon), summing to 97 s.", "Together these used 52 vCPU-minutes."]}}